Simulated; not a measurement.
{"series": "Wet etching by water, with 2 further water molecules: Si–CH₃, with OH or F on the centre", "what_changes": "the number of F groups on the centre", "about": "These values are gathered from the members' own records, and the series may have further members that aren't given here. A pair of members is compared in the methods that have both. The methods disagree on it if two put it in opposite orders, each by more than any stated margin, and it's otherwise too close to tell if one is within that margin. Signs are counted likewise. A percentage is null where the mean size is within the margin. Agreement between methods doesn't show that they're right.", "quantities": [{"quantity": "the free-energy barrier at 25 °C, in kJ/mol, as the largest rise from the separate reactants, their complex or an intermediate", "methods_and_checks": ["Each cluster is a free molecule, whose name gives the bond that breaks after a dash, or as atoms 1 and 2 of its SMILES, and one step's rate isn't a film's etch rate. The functionals' values are def2-TZVPD single points by PySCF 2.15.1, in SMD water unless another continuum is named, on B3LYP-D4's structures, which a learned potential proposed, and with B3LYP-D4's vibrations. Any CCSD(T) is Psi4 1.11's DLPNO, with MP2's correction to the basis limit and ωB97M-V's solvation. The separate reactants are the cluster alone, and the etchant with its waters, each at 1 mol/L but for water, which is pure. Every method's barrier is along the path whose top is the lowest found by ωB97M-V, though it may start from a minimum beside that path, and every method's highest free energy is on that same path, which needn't be the lowest by the other methods. These calculations missed their check against measurements. ωB97M-V's barriers are 13 kJ/mol (17%) off on average for molecules in water, and order 49 of 53 clearly different pairs rightly, but its differences are about as far off as the measured ones are large. Against films' etch rates it's 27 kJ/mol (30%) off for Si, Ge and their compounds, and 44 (54%) too low for metals' oxides. It orders only 24 of 35 clear pairs of films rightly, and wrongly makes nitride faster than silica in dilute HF, and Ge slower than Si in H₂O₂."], "members": [{"member": "Si(OH)₃–CH₃", "note": "Direct.", "ωB97M-V": 216.3, "PBE0-D3(BJ)": 207.1, "r²SCAN-D4": 192.0, "LC-ωPBE-D3(BJ)": 216.2, "CCSD(T)": 229.5, "ωB97M-V in C-PCM": 222.8}, {"member": "SiF₃–CH₃", "note": "Associative.", "ωB97M-V": 157.6, "PBE0-D3(BJ)": 150.0, "r²SCAN-D4": 134.9, "LC-ωPBE-D3(BJ)": 155.0, "CCSD(T)": 173.1, "ωB97M-V in C-PCM": 162.2}], "agreement": {"margin": 4.0, "all methods": {"on_each_member's_sign": {"agree": 2, "disagree": 0}, "on_each_pair's_order": {"agree": 1, "disagree": 0}}, "PBE0-D3(BJ) against ωB97M-V": {"on_each_member's_sign": {"agree": 2, "disagree": 0}, "on_each_pair's_order": {"agree": 1, "disagree": 0}, "mean_difference": -8.4, "mean_absolute_difference_as_percent_of_the_mean_size": 4.5, "mean_absolute_difference_in_changes_between_members_as_percent_of_their_mean_size": 2.7}, "r²SCAN-D4 against ωB97M-V": {"on_each_member's_sign": {"agree": 2, "disagree": 0}, "on_each_pair's_order": {"agree": 1, "disagree": 0}, "mean_difference": -23.5, "mean_absolute_difference_as_percent_of_the_mean_size": 12.6, "mean_absolute_difference_in_changes_between_members_as_percent_of_their_mean_size": 2.7}, "LC-ωPBE-D3(BJ) against ωB97M-V": {"on_each_member's_sign": {"agree": 2, "disagree": 0}, "on_each_pair's_order": {"agree": 1, "disagree": 0}, "mean_difference": -1.35, "mean_absolute_difference_as_percent_of_the_mean_size": 0.7, "mean_absolute_difference_in_changes_between_members_as_percent_of_their_mean_size": 4.3}, "CCSD(T) against ωB97M-V": {"on_each_member's_sign": {"agree": 2, "disagree": 0}, "on_each_pair's_order": {"agree": 1, "disagree": 0}, "mean_difference": 14.3, "mean_absolute_difference_as_percent_of_the_mean_size": 7.7, "mean_absolute_difference_in_changes_between_members_as_percent_of_their_mean_size": 3.9}, "ωB97M-V in C-PCM against ωB97M-V": {"on_each_member's_sign": {"agree": 2, "disagree": 0}, "on_each_pair's_order": {"agree": 1, "disagree": 0}, "mean_difference": 5.55, "mean_absolute_difference_as_percent_of_the_mean_size": 3.0, "mean_absolute_difference_in_changes_between_members_as_percent_of_their_mean_size": 3.2}}}, {"quantity": "the path's highest free energy above the separate reactants at 25 °C, in kJ/mol", "methods_and_checks": ["Each cluster is a free molecule, whose name gives the bond that breaks after a dash, or as atoms 1 and 2 of its SMILES, and one step's rate isn't a film's etch rate. The functionals' values are def2-TZVPD single points by PySCF 2.15.1, in SMD water unless another continuum is named, on B3LYP-D4's structures, which a learned potential proposed, and with B3LYP-D4's vibrations. Any CCSD(T) is Psi4 1.11's DLPNO, with MP2's correction to the basis limit and ωB97M-V's solvation. The separate reactants are the cluster alone, and the etchant with its waters, each at 1 mol/L but for water, which is pure. Every method's barrier is along the path whose top is the lowest found by ωB97M-V, though it may start from a minimum beside that path, and every method's highest free energy is on that same path, which needn't be the lowest by the other methods. These calculations missed their check against measurements. ωB97M-V's barriers are 13 kJ/mol (17%) off on average for molecules in water, and order 49 of 53 clearly different pairs rightly, but its differences are about as far off as the measured ones are large. Against films' etch rates it's 27 kJ/mol (30%) off for Si, Ge and their compounds, and 44 (54%) too low for metals' oxides. It orders only 24 of 35 clear pairs of films rightly, and wrongly makes nitride faster than silica in dilute HF, and Ge slower than Si in H₂O₂."], "members": [{"member": "Si(OH)₃–CH₃", "ωB97M-V": 216.3, "PBE0-D3(BJ)": 207.1, "r²SCAN-D4": 192.0, "LC-ωPBE-D3(BJ)": 216.2, "CCSD(T)": 229.5, "ωB97M-V in C-PCM": 222.8}, {"member": "SiF₃–CH₃", "ωB97M-V": 157.6, "PBE0-D3(BJ)": 150.0, "r²SCAN-D4": 134.9, "LC-ωPBE-D3(BJ)": 155.0, "CCSD(T)": 173.1, "ωB97M-V in C-PCM": 162.2}], "agreement": {"margin": 4.0, "all methods": {"on_each_member's_sign": {"agree": 2, "disagree": 0}, "on_each_pair's_order": {"agree": 1, "disagree": 0}}, "PBE0-D3(BJ) against ωB97M-V": {"on_each_member's_sign": {"agree": 2, "disagree": 0}, "on_each_pair's_order": {"agree": 1, "disagree": 0}, "mean_difference": -8.4, "mean_absolute_difference_as_percent_of_the_mean_size": 4.5, "mean_absolute_difference_in_changes_between_members_as_percent_of_their_mean_size": 2.7}, "r²SCAN-D4 against ωB97M-V": {"on_each_member's_sign": {"agree": 2, "disagree": 0}, "on_each_pair's_order": {"agree": 1, "disagree": 0}, "mean_difference": -23.5, "mean_absolute_difference_as_percent_of_the_mean_size": 12.6, "mean_absolute_difference_in_changes_between_members_as_percent_of_their_mean_size": 2.7}, "LC-ωPBE-D3(BJ) against ωB97M-V": {"on_each_member's_sign": {"agree": 2, "disagree": 0}, "on_each_pair's_order": {"agree": 1, "disagree": 0}, "mean_difference": -1.35, "mean_absolute_difference_as_percent_of_the_mean_size": 0.7, "mean_absolute_difference_in_changes_between_members_as_percent_of_their_mean_size": 4.3}, "CCSD(T) against ωB97M-V": {"on_each_member's_sign": {"agree": 2, "disagree": 0}, "on_each_pair's_order": {"agree": 1, "disagree": 0}, "mean_difference": 14.3, "mean_absolute_difference_as_percent_of_the_mean_size": 7.7, "mean_absolute_difference_in_changes_between_members_as_percent_of_their_mean_size": 3.9}, "ωB97M-V in C-PCM against ωB97M-V": {"on_each_member's_sign": {"agree": 2, "disagree": 0}, "on_each_pair's_order": {"agree": 1, "disagree": 0}, "mean_difference": 5.55, "mean_absolute_difference_as_percent_of_the_mean_size": 3.0, "mean_absolute_difference_in_changes_between_members_as_percent_of_their_mean_size": 3.2}}}, {"quantity": "the free energy of the whole reaction with the neutral reagent, between separate molecules with no explicit water at 25 °C, in kJ/mol", "methods_and_checks": ["Each cluster is a free molecule, whose name gives the bond that breaks after a dash, or as atoms 1 and 2 of its SMILES, and one step's rate isn't a film's etch rate. The functionals' values are def2-TZVPD single points by PySCF 2.15.1, in SMD water unless another continuum is named, on B3LYP-D4's structures, which a learned potential proposed, and with B3LYP-D4's vibrations. Any CCSD(T) is Psi4 1.11's DLPNO, with MP2's correction to the basis limit and ωB97M-V's solvation. The separate reactants are the cluster alone, and the etchant with its waters, each at 1 mol/L but for water, which is pure.", "Against eight measured equilibria, ωB97M-V's net reactions are 28 kJ/mol (109%) too favourable for the four in which HF replaces a borate's OH, and 6 (47%) off on average for the rest."], "members": [{"member": "Si(OH)₃–CH₃", "ωB97M-V": -99.2, "PBE0-D3(BJ)": -93.7, "r²SCAN-D4": -103.7, "LC-ωPBE-D3(BJ)": -94.5, "CCSD(T)": -100.1, "ωB97M-V in C-PCM": -107.6}, {"member": "SiF₃–CH₃", "ωB97M-V": -81.3, "PBE0-D3(BJ)": -76.2, "r²SCAN-D4": -86.6, "LC-ωPBE-D3(BJ)": -76.2, "CCSD(T)": -84.9, "ωB97M-V in C-PCM": -90.8}], "agreement": {"margin": 4.0, "all methods": {"on_each_member's_sign": {"agree": 2, "disagree": 0}, "on_each_pair's_order": {"agree": 1, "disagree": 0}}, "PBE0-D3(BJ) against ωB97M-V": {"on_each_member's_sign": {"agree": 2, "disagree": 0}, "on_each_pair's_order": {"agree": 1, "disagree": 0}, "mean_difference": 5.3, "mean_absolute_difference_as_percent_of_the_mean_size": 5.9, "mean_absolute_difference_in_changes_between_members_as_percent_of_their_mean_size": 2.2}, "r²SCAN-D4 against ωB97M-V": {"on_each_member's_sign": {"agree": 2, "disagree": 0}, "on_each_pair's_order": {"agree": 1, "disagree": 0}, "mean_difference": -4.9, "mean_absolute_difference_as_percent_of_the_mean_size": 5.4, "mean_absolute_difference_in_changes_between_members_as_percent_of_their_mean_size": 4.5}, "LC-ωPBE-D3(BJ) against ωB97M-V": {"on_each_member's_sign": {"agree": 2, "disagree": 0}, "on_each_pair's_order": {"agree": 1, "disagree": 0}, "mean_difference": 4.9, "mean_absolute_difference_as_percent_of_the_mean_size": 5.4, "mean_absolute_difference_in_changes_between_members_as_percent_of_their_mean_size": 2.2}, "CCSD(T) against ωB97M-V": {"on_each_member's_sign": {"agree": 2, "disagree": 0}, "on_each_pair's_order": {"agree": 1, "disagree": 0}, "mean_difference": -2.25, "mean_absolute_difference_as_percent_of_the_mean_size": 2.5, "mean_absolute_difference_in_changes_between_members_as_percent_of_their_mean_size": 15.1}, "ωB97M-V in C-PCM against ωB97M-V": {"on_each_member's_sign": {"agree": 2, "disagree": 0}, "on_each_pair's_order": {"agree": 1, "disagree": 0}, "mean_difference": -8.95, "mean_absolute_difference_as_percent_of_the_mean_size": 9.9, "mean_absolute_difference_in_changes_between_members_as_percent_of_their_mean_size": 6.1}}}]}